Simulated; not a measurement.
{"material": "amorphous SiO₂/largely crystalline HfO₂ with an oxide layer of 50% Al and 50% Tc", "family": "dipole layers between amorphous silica and largely crystalline hafnia", "design": {"dopant": "Tc", "codopant": "Al", "share": 50}, "added_cations_1e14_per_cm2": {"Al": 3.63, "Tc": 3.63}, "method": "Learned potentials made this structure. NEP89 quenched the two films, and PET-MAD relaxed them, and then, with every mass set to 25 u, melted the middle of the stack at 5000 K, held it at 3200 K for 4.5 ps, cooled it to 1400 K in 9 ps and then to 100 K, and relaxed it. r²SCAN at 500 eV (PAW, Γ point, dipole correction) then relaxed it for up to 12 steps, towards 0.12 eV/Å. Atoms tagged 0 stayed where the potentials put them, and those tagged 2 moved as one body. The undoped stacks' and crystalline oxides' values were calculated beforehand in the DFT code, with the same PAW files. A threshold shift is the vacuum step of a blank, which is the same stack with a layer of HfO₂, less this stack's. In trials with Tc alone, no chain of bonds joined the silica to the hafnia in 8 of 11 cells. The shift of such a cell is that of two separate faces with the oxide between them, and not of a bonded gate stack.", "check_against_measurements": "This method missed its check: for six elements, differences between mean shifts were 0.32 V off, where 0.25 was allowed and predicting no change gives 0.44. That supports a large change's direction, and not its size. The other quantities are unchecked. Measured with Al alone, in other stacks: +40 mV for each 10¹⁴/cm² (Suarez-Segovia et al., IEEE Electron Device Letters), and +0.12 V for 0.56 nm of its oxide (Zheng et al., IEEE Transactions on Electron Devices, 2022). No measured shift was compared for Tc.", "limits": "There is no silicon channel, gate metal or fixed charge, and the layer was put at the interface by hand. The potentials have no explicit long-range electrostatics. PET-MAD's energies favour large dipoles more than r²SCAN's do, so it probably exaggerates differences between layers. The slab's free faces can set its gap. The melt's height is fixed by an assumed volume for each oxide, which the added thickness mostly repeats.", "note": "This is one small glass. Its step scatters from glass to glass by 0.6 to 1.2 V, depending on the layer, so only the mean of many is a prediction. A state's shares are as the DFT code divides it among the atoms, and another division would give other shares.", "zero_of_the_shifts": "The blank only adds HfO₂ to HfO₂, which should shift nothing, yet its vacuum step lies 0.26 ± 0.05 V from that of the stack with no layer, for an unknown cause. So the zero of these shifts is unsure by about that much, and those from the blank were mostly more negative than the measured ones.", "r2SCAN": {"vacuum_step_hafnia_less_silica_eV": -1.994, "slab_gap_eV": 1.455, "highest_filled_state_shares": {"O": 0.96, "Si": 0.03, "Hf": 0.0, "Al": 0.01, "Tc": 0.0}, "lowest_empty_state_shares": {"O": 0.48, "Si": 0.0, "Hf": 0.02, "Al": 0.0, "Tc": 0.5}, "threshold_shift_V": 1.028, "largest_force_left_eV_per_angstrom": 0.081, "dopants": {"Al": {"effective_coordination_number": 3.88, "oxygen_bond_angstrom": 1.755, "share_of_its_oxygens_on_Si": 0.64, "share_of_its_oxygens_on_Hf": 0.14}, "Tc": {"effective_coordination_number": 3.86, "oxygen_bond_angstrom": 1.719, "share_of_its_oxygens_on_Si": 0.12, "share_of_its_oxygens_on_Hf": 0.25}}, "Si_O_Si_bridges": 42, "oxygens_on_one_Si": 12, "O_O_bonds": 0}, "HSE06_on_that_structure": {"vacuum_step_hafnia_less_silica_eV": -2.081, "slab_gap_eV": 2.553}, "structure_from_the_learned_potentials": {"cell_angstrom": [10.5, 10.5, 30.0], "elements": "O Si Si Si O O O Si O O O O O O O Si O O Si Si O O Si O O Si O O Si O Si O Si O Si O O O Si O O O O O Si Si O O O Si O O O O Si O O Si O O O O O Si O Si O Si Si Si O O O O Hf O O O Hf Hf O Hf O Hf Hf O O Hf O O O O Hf O O O O Hf Hf O O O Hf O O Hf O O O O Hf O Hf Hf O O Hf Hf Hf O O O O O O O O O Hf O O Hf Hf Hf Hf O O O O Hf O O O O O O Al O Al Tc O Al O Tc O Al O O O O O O O Tc O O Tc O O O O O", "tags": "0001010110010101001110110111000101111000000100001001010101111010110001011212121111122222121211121222222211212221121212112122121111212212112221111111111111111111111111111111", "positions_angstrom": [[7.743, 0.365, 5.336], [9.655, 6.299, 7.955], [7.18, 1.645, 6.211], [7.366, 9.096, 11.084], [1.966, 5.513, 5.538], [2.399, 3.254, 9.453], [10.245, 7.582, 7.17], [2.105, 9.454, 10.082], [2.104, 0.532, 10.531], [6.762, 8.245, 5.141], [7.498, 1.3, 7.789], [0.188, 2.319, 10.625], [8.402, 5.485, 7.304], [4.332, 0.596, 17.547], [0.429, 5.288, 7.876], [4.574, 0.659, 14.147], [3.124, 0.401, 6.562], [3.268, 7.054, 7.3], [9.364, 9.745, 14.707], [0.56, 5.498, 13.057], [6.01, 8.266, 10.847], [9.973, 4.476, 5.584], [4.554, 7.577, 10.761], [7.279, 9.945, 12.412], [5.882, 6.712, 7.129], [8.873, 6.8, 14.673], [5.884, 1.224, 13.39], [8.453, 1.854, 12.549], [1.796, 0.036, 7.432], [5.55, 1.588, 6.012], [4.544, 6.226, 7.887], [0.109, 10.226, 13.792], [3.195, 3.532, 7.979], [9.453, 6.731, 9.467], [10.066, 7.529, 10.748], [0.079, 6.398, 11.777], [8.712, 8.236, 11.267], [1.057, 1.199, 8.327], [6.973, 10.341, 8.338], [4.412, 6.795, 5.002], [4.245, 4.676, 7.504], [9.366, 8.758, 5.15], [4.045, 2.17, 8.087], [0.154, 3.963, 12.938], [7.913, 9.271, 5.73], [8.308, 4.665, 5.907], [7.144, 5.593, 5.103], [2.264, 9.379, 8.478], [0.736, 8.621, 10.466], [2.872, 6.86, 5.722], [5.365, 10.351, 7.98], [4.557, 6.548, 9.48], [7.734, 9.245, 7.379], [3.43, 8.715, 10.622], [6.051, 6.814, 5.517], [6.545, 5.854, 11.1], [7.751, 3.126, 5.881], [7.462, 0.81, 13.231], [9.867, 2.081, 16.208], [10.326, 6.17, 14.362], [7.767, 5.95, 13.744], [1.903, 3.441, 6.967], [7.441, 10.124, 9.833], [0.908, 4.65, 6.444], [2.154, 5.721, 13.293], [3.082, 7.044, 13.33], [0.64, 10.018, 6.461], [0.274, 8.526, 5.97], [4.538, 0.976, 7.13], [1.462, 1.891, 9.765], [1.712, 7.989, 5.332], [8.147, 0.351, 14.658], [5.663, 5.88, 16.559], [2.272, 5.82, 23.177], [4.586, 2.471, 20.836], [10.245, 2.324, 22.97], [3.867, 7.362, 20.676], [2.273, 9.32, 23.18], [1.847, 3.952, 18.445], [4.955, 5.702, 20.903], [5.086, 3.378, 17.369], [7.328, 3.824, 19.642], [2.347, 2.68, 16.79], [3.738, 9.319, 24.577], [6.403, 0.576, 23.475], [7.518, 2.327, 23.178], [4.99, 5.825, 22.993], [6.403, 7.574, 23.476], [0.572, 4.656, 17.082], [5.033, 0.573, 24.95], [4.381, 1.963, 15.214], [7.849, 4.076, 24.994], [7.245, 7.706, 19.593], [3.25, 2.381, 19.084], [8.434, 1.86, 20.053], [7.515, 9.325, 23.18], [3.636, 0.705, 21.047], [3.738, 2.318, 24.577], [8.995, 2.324, 24.558], [10.287, 7.574, 24.925], [7.847, 0.577, 24.993], [10.244, 5.823, 22.97], [3.737, 5.819, 24.575], [4.99, 9.324, 22.994], [8.672, 6.594, 16.261], [7.171, 0.395, 19.493], [2.59, 7.568, 24.993], [2.796, 9.349, 19.685], [2.59, 4.069, 24.993], [5.034, 7.57, 24.95], [1.158, 0.569, 23.458], [8.88, 4.26, 20.797], [10.284, 5.779, 20.902], [1.158, 4.069, 23.455], [0.829, 0.832, 21.243], [2.59, 0.569, 24.998], [2.0, 0.772, 19.621], [8.995, 5.823, 24.558], [10.125, 2.464, 20.913], [3.654, 4.265, 20.743], [10.289, 4.071, 24.926], [3.355, 5.681, 18.326], [10.286, 0.574, 24.926], [5.034, 4.073, 24.951], [6.17, 0.372, 21.273], [4.991, 2.326, 22.994], [0.939, 7.79, 17.744], [0.67, 2.581, 19.22], [2.227, 7.451, 19.466], [0.847, 4.109, 21.399], [2.273, 2.318, 23.179], [4.576, 9.402, 20.866], [1.158, 7.57, 23.455], [8.994, 9.323, 24.558], [10.122, 6.26, 17.589], [7.517, 5.824, 23.178], [3.177, 4.967, 15.762], [6.167, 3.994, 21.382], [7.848, 7.574, 24.992], [6.403, 4.075, 23.476], [10.243, 9.324, 22.97], [6.001, 2.29, 19.446], [8.345, 9.314, 19.643], [1.003, 5.666, 19.298], [1.085, 0.118, 18.091], [6.351, 5.68, 19.385], [0.848, 9.42, 16.92], [6.075, 3.878, 12.828], [1.813, 9.915, 13.858], [8.274, 2.387, 16.596], [8.259, 3.735, 17.782], [9.75, 2.847, 11.948], [3.145, 0.508, 13.451], [7.23, 4.959, 12.315], [3.806, 7.242, 14.868], [3.708, 8.843, 15.758], [5.798, 9.178, 19.24], [2.099, 9.529, 15.632], [9.013, 6.542, 19.322], [8.736, 8.315, 14.188], [2.239, 8.378, 13.158], [3.712, 7.898, 17.261], [6.388, 7.538, 21.339], [4.012, 2.149, 16.932], [7.497, 1.047, 17.446], [4.895, 9.872, 15.066], [4.019, 6.128, 16.642], [7.45, 2.978, 15.256], [9.785, 9.477, 16.226], [4.23, 6.843, 12.192], [8.514, 4.176, 11.464], [1.057, 7.404, 21.148]]}, "structure_after_r2SCAN": {"cell_angstrom": [10.5, 10.5, 30.0], "elements": "O Si Si Si O O O Si O O O O O O O Si O O Si Si O O Si O O Si O O Si O Si O Si O Si O O O Si O O O O O Si Si O O O Si O O O O Si O O Si O O O O O Si O Si O Si Si Si O O O O Hf O O O Hf Hf O Hf O Hf Hf O O Hf O O O O Hf O O O O Hf Hf O O O Hf O O Hf O O O O Hf O Hf Hf O O Hf Hf Hf O O O O O O O O O Hf O O Hf Hf Hf Hf O O O O Hf O O O O O O Al O Al Tc O Al O Tc O Al O O O O O O O Tc O O Tc O O O O O", "tags": "0001010110010101001110110111000101111000000100001001010101111010110001011212121111122222121211121222222211212221121212112122121111212212112221111111111111111111111111111111", "positions_angstrom": [[7.743, 0.365, 5.336], [9.655, 6.299, 7.955], [7.18, 1.645, 6.211], [7.385, 9.164, 11.09], [1.966, 5.513, 5.538], [2.408, 3.256, 9.451], [10.245, 7.582, 7.17], [2.098, 9.458, 10.079], [2.119, 0.537, 10.527], [6.762, 8.245, 5.141], [7.498, 1.3, 7.789], [0.212, 2.332, 10.635], [8.402, 5.485, 7.304], [4.383, 0.675, 17.642], [0.429, 5.288, 7.876], [4.697, 0.753, 14.211], [3.124, 0.401, 6.562], [3.268, 7.054, 7.3], [9.519, 9.789, 14.773], [0.66, 5.55, 13.067], [6.006, 8.377, 10.829], [9.973, 4.476, 5.584], [4.59, 7.613, 10.743], [7.326, 10.02, 12.422], [5.882, 6.712, 7.129], [9.066, 6.83, 14.762], [6.024, 1.336, 13.505], [8.563, 1.914, 12.646], [1.796, 0.036, 7.432], [5.55, 1.588, 6.012], [4.544, 6.226, 7.887], [0.248, 10.299, 13.857], [3.195, 3.532, 7.979], [9.482, 6.727, 9.48], [10.061, 7.551, 10.758], [0.078, 6.463, 11.838], [8.701, 8.257, 11.271], [1.057, 1.199, 8.327], [6.973, 10.341, 8.338], [4.412, 6.795, 5.002], [4.245, 4.676, 7.504], [9.366, 8.758, 5.15], [4.045, 2.17, 8.087], [0.267, 4.013, 12.935], [7.913, 9.271, 5.73], [8.308, 4.665, 5.907], [7.144, 5.593, 5.103], [2.264, 9.379, 8.478], [0.725, 8.646, 10.477], [2.872, 6.86, 5.722], [5.365, 10.351, 7.98], [4.606, 6.556, 9.485], [7.734, 9.245, 7.379], [3.407, 8.691, 10.615], [6.051, 6.814, 5.517], [6.676, 6.035, 11.264], [7.751, 3.126, 5.881], [7.575, 0.846, 13.293], [9.92, 2.187, 16.327], [10.504, 6.189, 14.431], [7.942, 5.948, 13.882], [1.903, 3.441, 6.967], [7.474, 10.174, 9.831], [0.908, 4.65, 6.444], [2.255, 5.786, 13.254], [3.185, 7.101, 13.336], [0.64, 10.018, 6.461], [0.274, 8.526, 5.97], [4.538, 0.976, 7.13], [1.474, 1.894, 9.761], [1.712, 7.989, 5.332], [8.264, 0.342, 14.701], [5.812, 5.888, 16.657], [2.363, 5.954, 23.365], [4.685, 2.606, 20.998], [10.336, 2.459, 23.159], [3.966, 7.472, 20.833], [2.364, 9.455, 23.368], [1.98, 4.085, 18.648], [5.092, 5.837, 21.086], [5.283, 3.369, 17.465], [7.438, 3.943, 19.83], [2.492, 2.917, 16.96], [3.829, 9.453, 24.766], [6.494, 0.71, 23.664], [7.609, 2.462, 23.366], [5.081, 5.96, 23.182], [6.494, 7.708, 23.664], [0.69, 4.803, 17.302], [5.124, 0.707, 25.138], [4.419, 2.013, 15.308], [7.94, 4.21, 25.182], [7.364, 7.849, 19.778], [3.385, 2.488, 19.231], [8.546, 1.995, 20.251], [7.606, 9.46, 23.369], [3.739, 0.841, 21.217], [3.829, 2.453, 24.766], [9.086, 2.459, 24.746], [10.378, 7.709, 25.113], [7.938, 0.711, 25.181], [10.335, 5.958, 23.159], [3.828, 5.954, 24.764], [5.081, 9.459, 23.183], [8.892, 6.678, 16.365], [7.291, 0.522, 19.709], [2.681, 7.703, 25.182], [2.916, 9.481, 19.873], [2.681, 4.204, 25.182], [5.125, 7.705, 25.139], [1.25, 0.704, 23.647], [8.993, 4.397, 20.967], [10.385, 5.894, 21.087], [1.249, 4.204, 23.644], [0.938, 0.958, 21.406], [2.681, 0.703, 25.187], [2.111, 0.904, 19.76], [9.086, 5.958, 24.746], [10.25, 2.589, 21.097], [3.772, 4.423, 20.848], [10.38, 4.205, 25.115], [3.486, 5.773, 18.36], [10.377, 0.708, 25.114], [5.125, 4.207, 25.14], [6.27, 0.508, 21.471], [5.082, 2.46, 23.183], [1.138, 7.933, 17.906], [0.792, 2.701, 19.401], [2.284, 7.612, 19.726], [0.957, 4.242, 21.584], [2.364, 2.452, 23.368], [4.684, 9.538, 21.055], [1.249, 7.705, 23.644], [9.085, 9.458, 24.746], [10.275, 6.426, 17.762], [7.608, 5.959, 23.367], [3.393, 5.039, 15.788], [6.266, 4.116, 21.562], [7.939, 7.708, 25.181], [6.494, 4.209, 23.665], [10.334, 9.458, 23.159], [6.113, 2.409, 19.633], [8.467, 9.448, 19.875], [1.151, 5.811, 19.514], [1.283, 0.245, 18.177], [6.487, 5.809, 19.575], [1.039, 9.536, 17.008], [6.158, 3.993, 12.911], [1.946, 9.991, 13.907], [8.346, 2.47, 16.782], [8.342, 3.828, 17.951], [9.827, 2.903, 11.976], [3.278, 0.579, 13.498], [7.343, 5.043, 12.408], [3.924, 7.28, 14.864], [3.868, 8.887, 15.719], [5.917, 9.317, 19.44], [2.26, 9.591, 15.692], [9.15, 6.705, 19.489], [8.927, 8.341, 14.263], [2.359, 8.453, 13.214], [4.032, 7.986, 17.224], [6.497, 7.669, 21.52], [4.113, 2.236, 17.037], [7.632, 1.104, 17.64], [5.047, 9.953, 15.097], [4.177, 6.202, 16.711], [7.46, 2.966, 15.454], [9.976, 9.561, 16.298], [4.328, 6.906, 12.198], [8.584, 4.231, 11.518], [1.125, 7.562, 21.363]]}, "run_times": ["melt and quench of 2 cells with the learned potential PET-MAD, 64 runs (172 atoms): 3,551 to 6,414 s each on 4 vCPUs (AMD EPYC, Intel Xeon).", "r²SCAN relaxation, 128 runs (172 atoms): 168 to 1,793 s each on 16 vCPUs (AMD EPYC, Intel Xeon).", "HSE06 single point, 2 runs (172 atoms): 1,101 to 1,253 s each on 16 vCPUs (AMD EPYC, Intel Xeon)."]}